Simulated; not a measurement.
{"formula": "Sc2Pt2SbAs", "space_group": "Pm", "property": "effective masses", "method": {"name": "r²SCAN without spin–orbit coupling or phonons, as the bare bands' conductivity masses, averaged over each edge's carriers at 300 K", "program": "The DFT code and BoltzTraP2 26.3.1"}, "notes": ["A carrier's mass is the harmonic mean over directions.", "The distance to the next band is the least at one k-point, among the states within 0.1 eV of the edge.", "A density-of-states mass gives the effective density of states at 300 K, and can lie under the conductivity mass where a band isn't parabolic.", "Spin–orbit coupling on its heavy atoms can change the masses markedly.", "The remaining notes are on the crystal's structure and ground state.", "With spin–orbit coupling a gap in r²SCAN is usually too narrow, so it needn't be nearer the real one than the gap without."], "caution": "Some of these results are doubtful; see the notes after them.", "structure": {"cell": {"a": 10.818, "b": 4.419, "c": 10.82, "beta": 109.51}, "sites": [["Sc", "1a", 0, 0, 0], ["Sc", "1a", 0.2412, 0, 0.7442], ["Sc", "1a", 0.4882, 0, 0.4928], ["Sc", "1a", 0.7365, 0, 0.2499], ["Sc", "1b", 0.1224, 0.5, 0.3723], ["Sc", "1b", 0.3654, 0.5, 0.124], ["Sc", "1b", 0.611, 0.5, 0.8658], ["Sc", "1b", 0.8673, 0.5, 0.6249], ["Pt", "1a", 0.2439, 0, 0.4957], ["Pt", "1a", 0.489, 0, 0.2481], ["Pt", "1a", 0.7413, 0, 0.9964], ["Pt", "1a", 0.9957, 0, 0.7515], ["Pt", "1b", 0.121, 0.5, 0.1237], ["Pt", "1b", 0.3614, 0.5, 0.8678], ["Pt", "1b", 0.6121, 0.5, 0.616], ["Pt", "1b", 0.8632, 0.5, 0.3731], ["Sb", "1a", 0.4894, 0, 0.9955], ["Sb", "1a", 0.7409, 0, 0.7459], ["Sb", "1a", 0.9916, 0, 0.4973], ["Sb", "1b", 0.8664, 0.5, 0.1223], ["As", "1a", 0.2439, 0, 0.2479], ["As", "1b", 0.1186, 0.5, 0.873], ["As", "1b", 0.366, 0.5, 0.6195], ["As", "1b", 0.6145, 0.5, 0.372]], "relaxed_in": "r²SCAN", "starting_structure": "a calculated one from the Open Quantum Materials Database"}, "values": {"electron_mass_mₑ": 0.078, "electron_masses_by_direction_mₑ": {"at 7° from [10−1]": 0.076, "along b": 0.078, "at 7° from [101]": 0.079}, "electron_density_of_states_mass_mₑ": 0.059, "effective_density_of_conduction_states_at_300_K_per_cm3": 3.6e+17, "conduction_bottom_at": "Γ", "distance_to_the_next_conduction_band_eV": 0.54, "hole_mass_mₑ": 0.33, "hole_masses_by_direction_mₑ": {"along b": 0.29, "at 17° from the normal to the ab plane": 0.33, "at 17° from a": 0.37}, "hole_density_of_states_mass_mₑ": 0.91, "effective_density_of_valence_states_at_300_K_per_cm3": 2.2e+19, "valence_top_at": "Γ", "distance_to_the_next_valence_band_eV": 0.0}, "ground_state": {"method": "r²SCAN", "program": "dft", "energy_above_hull_meV_per_atom": 23, "magnetic_order": "none"}, "notes_on_the_results": {"notes": ["Spin–orbit coupling may invert these bands, which would make these masses false.", "The remaining notes are on the crystal's structure and ground state.", "Without spin–orbit coupling, a narrow gap in r²SCAN of a compound of Sb, Te, Hg or Tl can be too wide as well as too narrow."], "on_the_method": {"known_error": "Spin–orbit coupling takes much of this crystal's gap, so these masses can be far off, which our tests don't cover."}}, "run_times": {"this_property": ["r²SCAN single point with band energies, 6 runs (24 atoms, 48 k-points): from 34 s (bands at 39 k-points) to 3.7 min (bands at 320 k-points) on 16 vCPUs (AMD EPYC), summing to 14 min.", "BoltzTraP2, band interpolation and Boltzmann transport (24 atoms, 4 bands, 707 irreducible k-points): 22 s on 4 vCPUs (AMD EPYC).", "Together these used 3.7 vCPU-hours."]}}